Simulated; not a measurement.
{"formula": "Ti3W", "space_group": "P2_1/m", "property": "orbital make-up of the electronic states", "method": {"name": "r²SCAN, with Löwdin's projections of the states", "program": "our DFT code", "known_error": "In our tests on 61 crystals, our DFT code and VASP agreed within 0.05 eV on a centre and 1 point on a share nine times in ten, but another choice of orbitals often changes a share by 10 to 60% of itself, and typically moves a centre by 0.1 eV, or by 0.3 for an early metal's d and 0.7 for a metal's p."}, "notes": ["Our DFT code projects the states on free atoms' orbitals, made orthogonal by Löwdin's method, and our own script averages over energy, so counts and shares are approximate.", "A shell's centre is the mean energy of the middle 80% of its filled states, over all its element's atoms, and its marks are the means around their 10% and 90% points. Its count includes its share of the bonds, so a formally empty shell has one too.", "Energies are from the Fermi level, and states are counted down to −17 eV. A shell may have gaps between its marks, so its centre is a mean and needn't be a level. Weight in a distant band can pull a mark far out, and the centre too.", "Densities of states are of both spins, and are converged to about 5%, except beside narrow peaks and in dips. Those at the Fermi level are averaged over about 0.1 eV, so beside a steep edge they take in its tail.", "The rest of the states lies in shells that aren't named, such as most elements' outer s, or in no orbital, as between the atoms. Most metals' empty p shells aren't projected on, so their neighbours' counts and shares take in part of that weight.", "These states are calculated without spin–orbit coupling, which would split W 5d."], "values": {"filled_shells": {"Ti 3d": {"electrons_per_atom": 2.9, "centre_eV": -1.23, "lower_mark_eV": -3.0, "upper_mark_eV": -0.2}, "W 5d": {"electrons_per_atom": 5.2, "centre_eV": -2.08, "lower_mark_eV": -3.6, "upper_mark_eV": -0.6}}, "states_at_the_fermi_level_per_eV_per_atom": 1.42, "mean_states_per_eV_per_atom_in_ranges_from_the_fermi_level": {"−1.5 to 0 eV": 1.41, "−0.3 to 0 eV": 1.36, "0 to 0.3 eV": 1.33, "0 to 1.5 eV": 0.99}, "shares_at_the_fermi_level_percent": {"Ti 3d": 74, "W 5d": 12, "the rest": 14}, "states_at_the_fermi_level_per_eV_per_atom_of_its_element": {"Ti 3d": 1.4, "W 5d": 0.67}}, "structure": {"cell": {"a": 6.652, "b": 3.165, "c": 7.103, "beta": 115.94}, "sites": [["Ti", "2e", 0.0213, 0.25, 0.3516], ["Ti", "2e", 0.5862, 0.25, 0.3794], ["Ti", "2e", 0.7994, 0.25, 0.8746], ["W", "2e", 0.3278, 0.25, 0.8862]], "relaxed_in": "r²SCAN", "starting_structure": "a calculated one from the Alexandria database"}, "ground_state": {"method": "r²SCAN", "program": "our DFT code", "energy_above_hull_meV_per_atom": 69, "magnetic_order": "none"}, "notes_on_the_results": {"notes": ["Within 1.5 eV of the Fermi level the density of states, per eV and atom and averaged over about 0.1 eV, is highest (1.55) at −0.80 eV. It stays above half of that from −1.73 to +1.03 eV. Within 1.5 eV of the Fermi level it is lowest (0.57) at +1.25 eV."]}, "run_times": {"this_property": ["Our DFT code, r²SCAN single point with density of states (8 atoms, 396 k-points, 2,541-point k-mesh for the density of states): 27 s on 16 vCPUs (AMD EPYC)."]}}